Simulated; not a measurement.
{"formula": "Y2ScSb3", "space_group": "C2/m", "property": "band gap", "method": {"name": "HSE06, without phonons or spin–orbit coupling, but for the values that name the coupling", "program": "dft", "known_error": "In our tests HSE06 closed several narrow gaps, of up to 0.3 eV, and an optical one of 0.75 eV. A zero can also be false where the real crystal has a lower symmetry."}, "values": {"band_gap_eV": 0.0, "band_gap_with_spin_orbit_eV": 0.0}, "structure": {"cell": {"a": 7.445, "b": 12.893, "c": 7.449, "beta": 109.48}, "sites": [["Y", "2a", 0, 0, 0], ["Y", "2d", 0, 0.5, 0.5], ["Y", "4g", 0, 0.3364, 0], ["Sc", "4h", 0, 0.1677, 0.5], ["Sb", "4i", 0.2375, 0, 0.738], ["Sb", "8j", 0.2488, 0.1707, 0.2589]], "relaxed_in": "r²SCAN+rVV10", "starting_structure": "a calculated one from the Alexandria database"}, "ground_state": {"method": "r²SCAN+rVV10", "program": "dft", "energy_above_hull_meV_per_atom": 13, "band_gap_eV": 0.0, "band_gap_with_spin_orbit_eV": 0.0, "magnetic_order": "none"}, "notes_on_the_results": {"notes": ["When HSE06 is made self-consistent with spin–orbit coupling, there is still no gap."]}, "run_times": {"this_property": ["HSE06 single point with band energies (12 atoms, 60 k-points, bands at 3 k-points): 38 s on 16 vCPUs (AMD EPYC).", "r²SCAN+SOC single point with band energies (12 atoms, 84 k-points, with a search for the band edges over many further k-points): 27 s on 16 vCPUs (AMD EPYC).", "HSE06+SOC single point with band energies (12 atoms, 60 k-points, bands at 1 k-point): 6.4 min on 16 vCPUs (AMD EPYC).", "r²SCAN single point (12 atoms, 3×3×3 k-mesh): 8 s on 4 vCPUs (Intel Xeon).", "r²SCAN single point (12 atoms, 256 k-points): 12 s on 16 vCPUs (AMD EPYC).", "r²SCAN single point with band energies (12 atoms, 135 k-points, bands at 211 k-points): 18 s on 16 vCPUs (AMD EPYC).", "Together these used 2.1 vCPU-hours."]}}